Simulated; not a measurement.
{"film": "amorphous sp²-bonded BN", "guest": "Zr", "method": "Plane-wave PAW DFT in our DFT code, at Γ, in fixed periodic cells with one added atom of the guest. Many starts were proposed by a learned potential, and r²SCAN found every structure here, with a cutoff of 330 eV, coarse grids and a held total spin. Energies are single points at those structures, with a free spin and the program's search for lower electronic states, in r²SCAN, r²SCAN+rVV10 and PBEsol at 570 eV, and in HSE06 and DD-PBE0 at 510 eV. (The cutoffs are smooth, and the program's warnings quote their upper ends, 10% higher.) Another method may prefer another site, spin or path than r²SCAN's. DD-PBE0 is PBE0 with 1/ε∞ of exact exchange, here 0.27. A full shell with a wide gap was tested for a magnetic state only in r²SCAN. There is no spin–orbit coupling, and no thermal or zero-point term. A cell's highest filled and lowest empty Kohn–Sham levels are given where they lie at the guest, shifted for its images, which can put them outside the gap.", "cells": "The film is modelled by 5 periodic cells, with no surface, which were chosen from 12 for a low energy and a wide gap. Each was built from chosen groups, with no dangling bond, by Wooten, Winer and Weaire's bond switching on our own rough springs, at a chosen 2.1 g/cm³, so its chemistry is assumed, and a deposited film has more defects. The learned potential PET-MAD-S 1.6 then relaxed each, with or without a brief anneal, and kept whichever of 20 or more local disturbances lowered it, and r²SCAN+rVV10 relaxed it to zero stress. This record uses 3 of them.", "check_against_measurements": "We found no measured energy of solution or charge level to check these against. Ten ions' bonds in silica, two silicate glasses and As₂Se₃ were a mean of 3.7% from those in X-ray absorption, and mostly too long, which missed our mark of 3%. The measured ions have compensating charges nearby, which these lack, and six are in a glass of another composition.", "known_errors": "Cells scatter by a median 0.14 eV, and in 10 trials another seed's first search moved the stablest energy by a mean of 0.15 eV (each about 6% of a typical one), and at worst by 0.65 eV. In cells four times as large, 9 energies at charge +1 moved by a mean of 0.02 eV (about 1%), 16 at +2 by 0.10 eV (2%), and 10 at higher charges by 0.25 eV (5%), and at worst by 0.53 eV. About a tenth of charged sites have a potential that is centred away from the guest, and can be further off. VASP's r²SCAN, at the same structures, differed from 21 energies of solution by a mean of 0.04 eV (1.5%). A search twice as hard found a site over 0.1 eV lower for 16 of 81 charges, and ended that much higher for 3. Real films have rarer and deeper sites, and other defects, than a few small cells do, and their density may differ.", "film_alone": {"atoms_in_a_cell": {"B": 66, "N": 66}, "density_g_per_cm3": 2.14, "r²SCAN_permittivity_at_Γ_as_a_median_of_three_cells": {"static": 5.74, "optical": 3.69}, "gap_at_Γ_eV": {"r²SCAN": 2.53, "r²SCAN+rVV10": 2.5, "PBEsol": 1.99, "HSE06": 3.39, "DD-PBE0": 4.33}, "flaws_summed_over_these_cells": {"B with 4 bonds": 2}}, "definitions": "An energy of solution is that of moving one atom from its own crystal (hcp Zr, relaxed in each semilocal method on a dense mesh), or from the vacuum, to the lowest site found in a cell. Any electrons go to or from the middle of that method's gap. A real contact sets another Fermi level, and each eV higher adds the charge × 1 eV, so a negative energy needn't mean that the metal dissolves. A charge is the whole cell's, and needn't be the guest's oxidation state. Its images are corrected by Kumagai and Oba's scheme. Charges from 0 to +3 were tried. A learned potential relaxed over 100 starts in a cell, in its voids and its bonds, and at each charge r²SCAN relaxed the lowest few and some others. The guest replaces no atom, so a slow reaction with the film could end lower. A charge has values only if r²SCAN leaves no loose electron, hole or spin in the film in at least half of the cells, though the film's own bonds may take up or give a pair of electrons. A level under 0 or over the gap lies in a band. Two of the film's atoms count as bonded up to 0.33 Å over their covalent radii's sum, unless both are Si, Ge, B or P and they share two or more N, O or C neighbours. A bond is listed as broken or made only if their distance also changes by over 0.5 Å, and a metal's contacts with metals, Si or Ge aren't listed.", "stablest_charge_at_mid-gap": {"r²SCAN": "+1", "r²SCAN+rVV10": "+1", "PBEsol": "+1", "HSE06": "+1", "DD-PBE0": "+1"}, "references'_moments_μB": {"the_free_atom": 4.0}, "mean_charge_levels_over_the_valence_edge_eV": {"r²SCAN": {"+2/+1": 0.78, "+1/0": 1.42}, "r²SCAN+rVV10": {"+2/+1": 0.77, "+1/0": 1.41}, "PBEsol": {"+2/+1": 0.66, "+1/0": 1.15}, "HSE06": {"+2/+1": 1.43, "+1/0": 2.06}, "DD-PBE0": {"+2/+1": 1.91, "+1/0": 2.55}}, "methods_agree_on": {"the_stablest_charge": true, "the_sign_from_its_crystal": true, "the_sign_from_the_free_atom": true}, "charges_with_no_value": {"+3": "In r²SCAN much of the spin lies in the film, away from the guest, in most or all of the cells."}, "doubts": ["Some of these results are doubtful; see the notes after them."], "notes_on_the_results": {"doubts": ["At charge 0 in cell 2, in r²SCAN, r²SCAN+rVV10 and PBEsol, an electron lies in the film, away from the guest.", "At charge 0 in cell 2, in HSE06 and DD-PBE0, much of the spin lies in the film, away from the guest.", "At charge 0 in cell 2, the state in r²SCAN, r²SCAN+rVV10, PBEsol, HSE06 and DD-PBE0 has a moment of about 0 μB, but the structure was found with 2.", "At charge 0 in cell 3, the film ends 3.32 eV lower in r²SCAN once the guest is taken out again, and that gain isn't counted.", "At charge 0, the cells' sites rank quite differently in HSE06 and DD-PBE0 than in r²SCAN, so the mean there is probably too high, and its levels unsure.", "At charge +1 in cell 1, in r²SCAN, r²SCAN+rVV10, PBEsol, HSE06 and DD-PBE0, much of the spin lies in the film, away from the guest.", "At charge +1 in cell 3, the film ends 3.31 eV lower in r²SCAN once the guest is taken out again, and that gain isn't counted.", "At charge +1, the cells' sites rank quite differently in HSE06 and DD-PBE0 than in r²SCAN, so the mean there is probably too high, and its levels unsure.", "At charge +2 in cell 3, the film ends 3.31 eV lower in r²SCAN once the guest is taken out again, and that gain isn't counted.", "At charge +2, the cells' sites rank quite differently in HSE06 and DD-PBE0 than in r²SCAN, so the mean there is probably too high, and its levels unsure."]}, "run_times": ["the guest's starting places, by geometry alone, 3 runs: 11 to 14 s each on 4 vCPUs (AMD EPYC 9755).", "relaxations with a learned potential, and not DFT, 24 runs (133 atoms): 4 to 31 s each on one shared H100.", "relaxations at each charge, in r²SCAN at the searches' cutoff, in our DFT code, 3 runs (133 atoms): 159 to 195 s each on one H100.", "single points in r²SCAN, then r²SCAN+rVV10, then PBEsol, with the search for lower states, in our DFT code, 15 runs (132 to 133 atoms): 33 to 498 s each on 8 vCPUs (AMD EPYC, AMD EPYC 9755).", "single points in HSE06, then DD-PBE0, with the search for lower states, in our DFT code, 3 runs (132 atoms): 12 to 15 s each on one H200.", "relaxations of the film with the guest taken out, in r²SCAN at the searches' cutoff, in our DFT code, 3 runs (132 atoms): 379 to 834 s each on 4 vCPUs (AMD EPYC 9755).", "single points in r²SCAN, with the search for lower states, in our DFT code, 3 runs (132 atoms): 151 to 402 s each on 8 vCPUs (AMD EPYC 9755).", "single points in HSE06, then DD-PBE0, with the search for lower states, in our DFT code, 12 runs (133 atoms): 21 to 39 s each on one H100.", "relaxations at each charge, in r²SCAN at the searches' cutoff, in our DFT code, 2 runs (133 atoms): 1,099 to 1,483 s each on 4 vCPUs (AMD EPYC 9755).", "the free atom in r²SCAN, in our DFT code (1 atoms): 1,480 s on 8 vCPUs (AMD EPYC 9755).", "the free atom in r²SCAN+rVV10, in our DFT code (1 atoms): 1,393 s on 8 vCPUs (AMD EPYC 9755).", "the free atom in PBEsol, in our DFT code (1 atoms): 1,204 s on 8 vCPUs (AMD EPYC 9755).", "the free atom in HSE06, in our DFT code (1 atoms): 2,988 s on 8 vCPUs (AMD EPYC 9755).", "the free atom in DD-PBE0, in our DFT code (1 atoms): 1,433 s on 8 vCPUs (AMD EPYC 9755).", "the guest's own crystal, relaxed in r²SCAN, in our DFT code (2 atoms): 22 s on 8 vCPUs (AMD EPYC 9755).", "the guest's own crystal, relaxed in r²SCAN+rVV10, in our DFT code (2 atoms): 23 s on 8 vCPUs (AMD EPYC 9755).", "the guest's own crystal, relaxed in PBEsol, in our DFT code (2 atoms): 19 s on 8 vCPUs (AMD EPYC 9755)."]}